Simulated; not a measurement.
{"formula": "Mg8Au6Al", "space_group": "R-3", "property": "Bader charges", "method": {"name": "r²SCAN, with Bader's analysis of the density", "program": "our DFT code", "known_error": "In our tests on over 100 crystals, our DFT code's and VASP's mean charges of an element differed by 0.01 e in the median, and by about 0.3 e at most, in perchlorates, where our DFT code's match a calculation with all the electrons."}, "notes": ["A Bader charge is not an oxidation state: in a salt it's usually smaller, and in an alloy it also counts how the atoms share the space.", "Our own script averages the atoms' charges, and gives any maximum of the density on a bond between two like atoms of a non-metal or metalloid to those atoms.", "Electrons between the atoms, as in an electride, count as an atom's unless the density has a maximum there.", "The values leave out spin–orbit coupling."], "values": {"mean_charges_e": {"Mg": 1.56, "Au": -2.35, "Al": 1.63}, "mean_basin_volumes_Å3": {"Mg": 6.8, "Au": 38.3, "Al": 9.5}}, "structure": {"cell": {"a": 7.751, "c": 16.929}, "sites": [["Mg", "6c", 0, 0, 0.334], ["Mg", "18f", 0.0018, 0.3409, 0.8838], ["Au", "18f", 0.0004, 0.3241, 0.0541], ["Al", "3a", 0, 0, 0]], "relaxed_in": "r²SCAN", "starting_structure": "a calculated one from the Alexandria database"}, "ground_state": {"method": "r²SCAN", "program": "our DFT code", "energy_above_hull_meV_per_atom": 13, "magnetic_order": "none"}, "run_times": {"this_property": ["Our DFT code, r²SCAN single point with Bader charges (15 atoms, 324 k-points): 12 s on 16 vCPUs (AMD EPYC)."]}}